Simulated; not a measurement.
{"material": "amorphous SiO₂/largely crystalline HfO₂ with an oxide layer of 75% Ge and 25% Al", "family": "dipole layers between amorphous silica and largely crystalline hafnia", "design": {"dopant": "Ge", "codopant": "Al", "share": 25}, "added_cations_1e14_per_cm2": {"Al": 1.81, "Ge": 5.44}, "method": "Learned potentials made this structure. NEP89 quenched the two films, and PET-MAD relaxed them, and then, with every mass set to 25 u, melted the middle of the stack at 5000 K, held it at 3200 K for 4.5 ps, cooled it to 1400 K in 9 ps and then to 100 K, and relaxed it. r²SCAN at 500 eV (PAW, Γ point, dipole correction) then relaxed it for up to 12 steps, towards 0.12 eV/Å. Atoms tagged 0 stayed where the potentials put them, and those tagged 2 moved as one body. The undoped stacks' and crystalline oxides' values were calculated beforehand in the DFT code, with the same PAW files. A threshold shift is the vacuum step of a blank, which is the same stack with a layer of HfO₂, less this stack's.", "check_against_measurements": "This method missed its check: for six elements, differences between mean shifts were 0.32 V off, where 0.25 was allowed and predicting no change gives 0.44. That supports a large change's direction, and not its size. The other quantities are unchecked. Measured with Al alone, in other stacks: +40 mV for each 10¹⁴/cm² (Suarez-Segovia et al., IEEE Electron Device Letters), and +0.12 V for 0.56 nm of its oxide (Zheng et al., IEEE Transactions on Electron Devices, 2022). No measured shift was compared for Ge.", "limits": "There is no silicon channel, gate metal or fixed charge, and the layer was put at the interface by hand. The potentials have no explicit long-range electrostatics. PET-MAD's energies favour large dipoles more than r²SCAN's do, so it probably exaggerates differences between layers. The slab's free faces can set its gap. The melt's height is fixed by an assumed volume for each oxide, which the added thickness mostly repeats.", "note": "This is one small glass. Its step scatters from glass to glass by 0.6 to 1.2 V, depending on the layer, so only the mean of many is a prediction. A state's shares are as the DFT code divides it among the atoms, and another division would give other shares.", "zero_of_the_shifts": "The blank only adds HfO₂ to HfO₂, which should shift nothing, yet its vacuum step lies 0.26 ± 0.05 V from that of the stack with no layer, for an unknown cause. So the zero of these shifts is unsure by about that much, and those from the blank were mostly more negative than the measured ones.", "threshold_shift_of_all_cells_V": {"mean": 0.017, "standard_error": 0.077, "cells": 126, "mean_from_the_stack_with_no_layer": 0.277}, "r2SCAN": {"vacuum_step_hafnia_less_silica_eV": -1.806, "slab_gap_eV": 3.912, "highest_filled_state_shares": {"O": 0.93, "Si": 0.0, "Hf": 0.06, "Ge": 0.0, "Al": 0.01}, "lowest_empty_state_shares": {"O": 0.53, "Si": 0.01, "Hf": 0.3, "Ge": 0.16, "Al": 0.01}, "threshold_shift_V": 0.704, "largest_force_left_eV_per_angstrom": 0.101, "dopants": {"Al": {"effective_coordination_number": 4.27, "oxygen_bond_angstrom": 1.834, "share_of_its_oxygens_on_Si": 0.11, "share_of_its_oxygens_on_Hf": 0.78}, "Ge": {"effective_coordination_number": 3.96, "oxygen_bond_angstrom": 1.753, "share_of_its_oxygens_on_Si": 0.38, "share_of_its_oxygens_on_Hf": 0.43}}, "Si_O_Si_bridges": 42, "oxygens_on_one_Si": 12, "O_O_bonds": 0}, "structure_from_the_learned_potentials": {"cell_angstrom": [10.5, 10.5, 29.0], "elements": "O Si O Si O O Si Si O Si O Si O O O O Si O O O O Si Si O O O Si O O O O O Si O O O O Si O O O O Si O O Si Si Si O O O Si O O Si O O O O O O Si Si O O O O O Si Si Si Si O O O O O Hf O Hf O Hf O O O O Hf O O O Hf O O O Hf Hf O O O O O Hf O O O Hf O O O O O Hf Hf Hf Hf Hf Hf O O Hf O O O O Hf Hf O Hf O O Hf O Hf O O O O Hf Hf Hf O O O O Ge Al O O O O O O Ge O O O O Al Ge O O Ge Ge O O O Ge", "tags": "11000111100000111010100001100110101010001001010000001100100111111111110012121112111122121221121111122122122212211212212221221212222211112212121111111111111111111111111", "positions_angstrom": [[3.483, 10.45, 13.206], [6.609, 1.062, 10.595], [5.775, 4.204, 5.546], [0.482, 7.724, 6.189], [7.397, 4.171, 7.556], [2.599, 3.689, 9.95], [4.503, 10.218, 11.972], [5.524, 6.644, 14.394], [6.495, 3.461, 12.101], [7.151, 4.893, 6.109], [1.87, 5.605, 8.424], [2.647, 4.184, 8.435], [4.549, 8.046, 6.447], [10.038, 4.964, 7.421], [6.778, 2.34, 9.598], [7.449, 5.096, 10.17], [6.64, 6.43, 9.727], [0.224, 9.252, 5.645], [7.724, 7.638, 9.616], [6.677, 8.81, 7.56], [5.212, 1.104, 11.441], [1.114, 0.074, 6.097], [10.056, 5.0, 5.789], [2.691, 8.866, 8.35], [0.391, 0.531, 7.466], [0.408, 0.22, 18.187], [2.524, 4.318, 11.438], [0.072, 7.45, 7.765], [1.223, 1.496, 5.316], [10.201, 6.059, 9.942], [10.433, 1.446, 12.264], [8.544, 4.627, 5.285], [2.782, 8.524, 9.964], [0.797, 4.043, 5.309], [2.906, 0.134, 15.787], [3.434, 2.932, 5.6], [6.703, 10.183, 9.732], [5.918, 7.465, 7.078], [4.088, 4.281, 7.699], [10.306, 6.548, 5.307], [3.469, 7.146, 10.495], [8.363, 1.619, 7.651], [0.286, 5.98, 8.445], [9.024, 3.293, 11.037], [2.669, 10.062, 6.151], [7.793, 4.243, 11.532], [9.507, 0.617, 8.273], [7.537, 9.067, 8.906], [5.611, 6.534, 8.37], [2.092, 7.518, 6.137], [8.942, 9.605, 8.378], [4.738, 3.371, 6.503], [7.911, 1.002, 11.57], [9.863, 1.154, 9.75], [7.131, 2.637, 8.04], [1.788, 3.089, 7.563], [8.442, 4.998, 12.863], [5.706, 2.26, 7.273], [6.842, 6.506, 6.141], [3.804, 3.894, 14.314], [5.8, 9.298, 12.354], [9.315, 1.714, 11.15], [4.393, 6.446, 11.639], [5.86, 6.721, 11.093], [4.035, 4.862, 11.691], [3.63, 9.684, 10.711], [6.824, 0.152, 17.962], [2.013, 3.102, 12.331], [0.832, 2.425, 13.19], [2.261, 0.018, 14.298], [1.808, 2.898, 5.925], [3.081, 8.616, 6.785], [1.738, 8.287, 16.879], [2.004, 9.138, 23.711], [8.914, 0.368, 19.878], [5.504, 9.136, 23.707], [5.464, 2.787, 19.602], [0.269, 6.904, 19.62], [9.86, 8.137, 18.425], [3.755, 2.739, 23.273], [10.135, 7.35, 12.588], [3.787, 1.756, 19.698], [6.177, 5.148, 14.355], [0.383, 5.831, 17.806], [3.757, 4.208, 21.882], [7.256, 4.207, 21.891], [5.648, 3.342, 13.913], [2.013, 6.695, 23.656], [4.348, 8.593, 18.586], [0.254, 4.211, 21.894], [7.254, 2.734, 23.278], [9.924, 7.625, 15.412], [5.498, 6.064, 20.051], [9.004, 6.694, 23.662], [3.7, 6.774, 19.487], [0.155, 1.761, 19.542], [4.612, 6.65, 15.714], [7.198, 8.316, 19.117], [1.941, 5.529, 20.022], [2.008, 3.887, 23.703], [7.258, 1.482, 21.692], [3.415, 5.087, 15.807], [3.762, 6.736, 21.697], [0.246, 1.485, 21.696], [5.266, 2.11, 15.699], [5.507, 5.326, 22.179], [0.252, 9.457, 21.897], [7.257, 6.735, 21.7], [7.383, 5.566, 18.206], [3.753, 9.456, 21.89], [9.002, 3.886, 23.711], [7.247, 1.285, 15.992], [1.821, 4.234, 18.299], [3.756, 7.988, 23.284], [2.241, 9.684, 18.214], [0.254, 7.99, 23.291], [9.004, 5.327, 22.187], [2.148, 0.284, 20.06], [5.505, 1.443, 23.643], [7.254, 7.987, 23.287], [3.753, 1.482, 21.691], [8.97, 4.736, 15.927], [7.256, 9.454, 21.893], [5.506, 6.692, 23.657], [8.979, 9.817, 18.102], [0.253, 2.739, 23.281], [5.489, 0.186, 20.081], [5.505, 0.07, 22.174], [0.256, 6.737, 21.705], [9.002, 9.138, 23.715], [2.003, 0.074, 22.18], [5.502, 3.884, 23.704], [8.745, 4.291, 17.858], [6.429, 0.0, 14.73], [4.433, 6.94, 13.18], [7.61, 2.618, 17.584], [2.002, 1.447, 23.648], [9.002, 0.074, 22.181], [7.204, 1.859, 19.505], [2.007, 5.327, 22.181], [0.146, 3.174, 18.038], [9.0, 1.444, 23.654], [8.832, 0.135, 16.338], [3.352, 5.602, 17.894], [8.854, 4.102, 14.334], [7.245, 6.518, 19.677], [1.555, 1.465, 14.239], [2.067, 2.835, 19.7], [2.942, 3.226, 16.901], [1.169, 9.349, 13.997], [6.756, 7.675, 14.389], [2.005, 8.085, 19.538], [6.966, 9.252, 13.691], [1.637, 5.776, 15.469], [9.021, 5.882, 20.077], [8.88, 2.938, 19.773], [1.594, 5.598, 11.77], [3.699, 1.643, 16.385], [5.862, 9.422, 18.877], [7.659, 2.751, 14.586], [10.448, 3.487, 13.991], [0.568, 6.89, 11.223], [0.74, 6.97, 16.37], [3.707, 0.77, 17.976], [1.262, 8.359, 10.536], [8.71, 9.461, 13.489], [10.122, 8.51, 13.893]]}, "structure_after_r2SCAN": {"cell_angstrom": [10.5, 10.5, 29.0], "elements": "O Si O Si O O Si Si O Si O Si O O O O Si O O O O Si Si O O O Si O O O O O Si O O O O Si O O O O Si O O Si Si Si O O O Si O O Si O O O O O O Si Si O O O O O Si Si Si Si O O O O O Hf O Hf O Hf O O O O Hf O O O Hf O O O Hf Hf O O O O O Hf O O O Hf O O O O O Hf Hf Hf Hf Hf Hf O O Hf O O O O Hf Hf O Hf O O Hf O Hf O O O O Hf Hf Hf O O O O Ge Al O O O O O O Ge O O O O Al Ge O O Ge Ge O O O Ge", "tags": "11000111100000111010100001100110101010001001010000001100100111111111110012121112111122121221121111122122122212211212212221221212222211112212121111111111111111111111111", "positions_angstrom": [[3.432, 10.609, 13.202], [6.571, 1.075, 10.567], [5.775, 4.204, 5.546], [0.482, 7.724, 6.189], [7.397, 4.171, 7.556], [2.628, 3.731, 9.965], [4.428, 10.314, 11.956], [5.516, 6.824, 14.345], [6.447, 3.557, 12.035], [7.151, 4.893, 6.109], [1.87, 5.605, 8.424], [2.647, 4.184, 8.435], [4.549, 8.046, 6.447], [10.038, 4.964, 7.421], [6.768, 2.357, 9.588], [7.447, 5.105, 10.08], [6.63, 6.444, 9.714], [0.224, 9.252, 5.645], [7.712, 7.654, 9.636], [6.677, 8.81, 7.56], [5.152, 1.167, 11.37], [1.114, 0.074, 6.097], [10.056, 5.0, 5.789], [2.691, 8.866, 8.35], [0.391, 0.531, 7.466], [0.217, 0.581, 18.101], [2.498, 4.38, 11.441], [0.072, 7.45, 7.765], [1.223, 1.496, 5.316], [10.186, 6.051, 9.94], [10.376, 1.494, 12.281], [8.544, 4.627, 5.285], [2.751, 8.558, 9.959], [0.797, 4.043, 5.309], [2.813, 0.32, 15.787], [3.434, 2.932, 5.6], [6.693, 10.192, 9.718], [5.918, 7.465, 7.078], [4.088, 4.281, 7.699], [10.306, 6.548, 5.307], [3.478, 7.193, 10.473], [8.363, 1.619, 7.651], [0.286, 5.98, 8.445], [8.991, 3.31, 11.017], [2.669, 10.062, 6.151], [7.765, 4.29, 11.457], [9.507, 0.617, 8.273], [7.537, 9.067, 8.906], [5.611, 6.534, 8.37], [2.092, 7.518, 6.137], [8.942, 9.605, 8.378], [4.738, 3.371, 6.503], [7.852, 1.04, 11.568], [9.837, 1.145, 9.763], [7.131, 2.637, 8.04], [1.788, 3.089, 7.563], [8.403, 5.128, 12.733], [5.706, 2.26, 7.273], [6.842, 6.506, 6.141], [3.71, 4.147, 14.308], [5.722, 9.388, 12.318], [9.267, 1.73, 11.146], [4.38, 6.504, 11.63], [5.864, 6.699, 11.097], [4.013, 4.915, 11.738], [3.539, 9.739, 10.73], [6.635, 0.524, 17.871], [1.932, 3.176, 12.315], [0.739, 2.528, 13.179], [2.198, 0.167, 14.281], [1.808, 2.898, 5.925], [3.081, 8.616, 6.785], [1.596, 8.595, 16.812], [1.805, 9.619, 23.618], [8.725, 0.797, 19.791], [5.305, 9.617, 23.614], [5.279, 3.194, 19.495], [0.087, 7.299, 19.535], [9.687, 8.512, 18.332], [3.556, 3.219, 23.18], [10.124, 7.436, 12.57], [3.592, 2.187, 19.588], [6.148, 5.324, 14.259], [0.174, 6.174, 17.742], [3.558, 4.689, 21.789], [7.057, 4.688, 21.798], [5.526, 3.55, 13.809], [1.814, 7.176, 23.562], [4.174, 8.975, 18.519], [0.054, 4.692, 21.801], [7.054, 3.215, 23.184], [9.808, 7.851, 15.33], [5.322, 6.482, 19.948], [8.804, 7.175, 23.569], [3.509, 7.173, 19.398], [-0.005, 2.138, 19.436], [4.617, 6.86, 15.673], [7.024, 8.715, 19.025], [1.743, 5.946, 19.924], [1.808, 4.368, 23.61], [7.059, 1.963, 21.598], [3.35, 5.364, 15.779], [3.563, 7.217, 21.603], [0.047, 1.966, 21.603], [5.112, 2.297, 15.576], [5.308, 5.806, 22.086], [0.052, 9.937, 21.804], [7.058, 7.215, 21.607], [7.25, 5.904, 18.119], [3.554, 9.937, 21.797], [8.803, 4.366, 23.618], [7.094, 1.53, 15.899], [1.641, 4.615, 18.196], [3.556, 8.468, 23.19], [2.052, 10.053, 18.112], [0.055, 8.471, 23.197], [8.805, 5.807, 22.093], [1.924, 0.74, 19.959], [5.306, 1.923, 23.55], [7.055, 8.467, 23.194], [3.554, 1.962, 21.598], [8.861, 5.006, 15.786], [7.057, 9.935, 21.799], [5.306, 7.173, 23.563], [8.789, 10.17, 18.042], [0.053, 3.219, 23.188], [5.309, 0.599, 19.986], [5.306, 0.551, 22.08], [0.057, 7.218, 21.612], [8.803, 9.618, 23.622], [1.803, 0.554, 22.086], [5.302, 4.365, 23.61], [8.588, 4.613, 17.719], [6.381, 0.213, 14.602], [4.4, 7.079, 13.14], [7.437, 2.948, 17.452], [1.803, 1.927, 23.554], [8.803, 0.555, 22.087], [7.023, 2.272, 19.391], [1.808, 5.808, 22.088], [-0.002, 3.51, 17.912], [8.801, 1.924, 23.561], [8.682, 0.406, 16.255], [3.198, 5.96, 17.834], [8.756, 4.285, 14.236], [7.07, 6.915, 19.556], [1.489, 1.621, 14.261], [1.882, 3.275, 19.63], [2.855, 3.523, 16.893], [1.119, 9.497, 13.935], [6.74, 7.863, 14.35], [1.82, 8.498, 19.458], [6.928, 9.427, 13.617], [1.546, 6.025, 15.49], [8.819, 6.344, 20.013], [8.701, 3.362, 19.634], [1.595, 5.678, 11.77], [3.547, 1.915, 16.308], [5.68, 9.817, 18.801], [7.538, 2.966, 14.501], [10.334, 3.595, 13.95], [0.529, 6.924, 11.205], [0.621, 7.262, 16.313], [3.543, 1.109, 17.921], [1.229, 8.372, 10.501], [8.662, 9.605, 13.34], [10.061, 8.674, 13.796]]}, "run_times": ["melt and quench of 2 cells with the learned potential PET-MAD, 64 runs (167 atoms): 1,915 to 5,042 s each on 4 vCPUs (AMD EPYC, Intel Xeon).", "r²SCAN relaxation, 128 runs (167 atoms): 102 to 1,306 s each on 16 vCPUs (AMD EPYC, Intel Xeon).", "HSE06 single point, 4 runs (167 atoms): 376 to 426 s each on 16 vCPUs (AMD EPYC)."]}